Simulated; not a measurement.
{"formula": "Bi3In5S12", "space_group": "C2/m", "property": "self-trapping of a carrier as a small polaron", "of": {"carrier": "hole"}, "method": {"name": "r²SCAN supercell at one k-point, searched from several distortions in PBEsol, with the carrier's self-interaction avoided by taking its energy from an orbital of the distorted, neutral cell and its forces from a run with a twentieth of it, and corrected for the cell's size", "program": "VASP 6.6.1, with our DFT code for the permittivities, and pydefect 0.10.1 for the correction", "known_error": "In 34 cases in oxides and halides, of which only three were free holes, it agreed with measurement on whether a carrier traps itself."}, "notes": ["The values leave out spin–orbit coupling.", "The remaining notes are on the crystal's structure and ground state.", "With spin–orbit coupling a gap in r²SCAN is usually too narrow, so it needn't be nearer the real one than the gap without."], "caution": "The crystal's structure or ground state is in some doubt; see the notes after the results.", "structure": {"cell": {"a": 33.423, "b": 3.892, "c": 14.464, "beta": 90.36}, "sites": [["Bi", "4i", 0.1344, 0, 0.4855], ["Bi", "4i", 0.3228, 0, 0.7699], ["Bi", "4i", 0.447, 0, 0.2902], ["In", "2a", 0, 0, 0], ["In", "2c", 0, 0, 0.5], ["In", "4i", 0.0698, 0, 0.22], ["In", "4i", 0.2179, 0, 0.9161], ["In", "4i", 0.3264, 0, 0.2799], ["In", "4i", 0.4022, 0, 0.0059], ["S", "4i", 0.0057, 0, 0.3187], ["S", "4i", 0.0621, 0, 0.9013], ["S", "4i", 0.1144, 0, 0.6816], ["S", "4i", 0.1251, 0, 0.1028], ["S", "4i", 0.193, 0, 0.3482], ["S", "4i", 0.2217, 0, 0.7372], ["S", "4i", 0.2277, 0, 0.0902], ["S", "4i", 0.3185, 0, 0.4591], ["S", "4i", 0.3376, 0, 0.1016], ["S", "4i", 0.397, 0, 0.6897], ["S", "4i", 0.4472, 0, 0.4729], ["S", "4i", 0.4661, 0, 0.8947]], "relaxed_in": "r²SCAN", "starting_structure": "a calculated one from the Materials Project"}, "values": {"trapping_energy_eV": 0.0}, "ground_state": {"method": "r²SCAN", "program": "our DFT code", "energy_above_hull_meV_per_atom": 10, "magnetic_order": "none"}, "notes_on_the_results": {"notes": ["The supercell has 120 atoms, and its images lie 11.7 Å apart. In that cell, at one mean-value k-point, away from Γ, VASP relaxed six starting distortions with PBEsol, and then with r²SCAN the lowest that stayed localised and the likeliest that didn't. In r²SCAN, at that k-point, the undistorted cell's highest filled orbital is 87% on S, 7% on In and 6% on Bi, counting only what lies within spheres about the atoms. The hole's level is the energy of the highest filled orbital of the distorted, neutral cell.", "A localised hole is only metastable, and costs 0.00 eV more than a free one at the valence-band top. So the trapping energy is given as 0, though that cost is within this method's error. Its level lies 0.52 eV above that edge, and the distortion costs 0.52 eV.", "57% of its orbital is on one S. The S's 3 bonds to Bi, of 2.64 to 2.80 Å, lengthen by between 0.05 and 0.32 Å.", "These energies already include pydefect's correction for the cell's small size, mostly for the ions' polarisation beyond it. It lowers the hole's energy by 0.13 eV and deepens its level by 0.24 eV, but those parts depend on the supercell, and only the totals belong to the crystal. The correction uses a high-frequency permittivity of 8.2 to 9.4 by axis, and a static permittivity of 28 to 62 by axis.", "A starting distortion around a single atom was calculated for S and Bi, and for no other element. A lower state may have been missed, since the starting structures covered three of the twelve sites of S.", "The remaining notes are on the crystal's structure and ground state.", "The ground state's band edges weren't searched for again with spin–orbit coupling, so its gap with that may be too wide.", "Spin–orbit coupling narrows the gap in r²SCAN little, if at all. In our tests on such compounds of Pb, Bi or Po, that gap was typically 20 to 30% narrower than HSE06's, which may itself be too wide."]}, "run_times": {"this_property": ["Our DFT code, r²SCAN single point (40 atoms, 20 k-points): 7 s on 16 vCPUs (AMD EPYC).", "Our DFT code, r²SCAN DFPT Γ-point phonons, permittivity and Born charges with their ground state (40 atoms, 40 k-points, further k-points of its own for the field's response): 10 min on 16 vCPUs (AMD EPYC).", "Our DFT code, r²SCAN DFPT Γ-point phonons with their ground state (40 atoms, 96 k-points): 39 min on 16 vCPUs (AMD EPYC).", "pydefect, finite-size charge corrections, 3 runs: 5 to 13 s each on 4 vCPUs (AMD EPYC), summing to 31 s."]}}